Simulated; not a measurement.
{"formula": "VMn5Ga2", "space_group": "I4/mmm", "property": "magnetic ground state among collinear orders", "method": {"name": "r²SCAN", "program": "dft", "known_error": "On metals of V to Ni other than oxides and halides in our tests, it told rightly whether a magnet has a net moment or is an antiferromagnet in 82 of 96, made strong magnets' net moments 14% too large on average, and gave moments to 13 of 22 that have no magnetic order. Its competing phases and elements may have used any of our builds. Put on one zero, their energies agreed within 0.13 meV per atom in nine of ten, but about one magnetic run in fifty ended in another state."}, "notes": ["The moments are spins alone, and a site's is that within a sphere whose radius is about 0.4 of its atom's shortest bond.", "A label such as Mn1 counts that element's sites, in the structure's order.", "The polarisation is averaged over about 0.1 eV.", "Moments that are too large can reverse the polarisation's sign, as they do in iron.", "In our tests r²SCAN made most magnetic metals' net moments too large, a few by over half. A weak moment can be several times too large, and even a large one may not be real.", "r²SCAN's large moments on Mn made several metals' volumes over 5% too large in our tests."], "caution": "Some of these results are doubtful; see the notes after them.", "structure": {"cell": {"a": 4.401, "c": 11.83}, "sites": [["V", "2a", 0, 0, 0], ["Mn", "2b", 0, 0, 0.5], ["Mn", "8g", 0, 0.5, 0.1227], ["Ga", "4e", 0, 0, 0.2484]], "relaxed_in": "r²SCAN", "starting_structure": "a calculated one from the Alexandria database"}, "values": {"magnetic_order": "ferrimagnetic", "kind_of_order_is_decided_in_this_method": true, "net_moment_μB_per_formula_unit": 8.01, "magnetisation_T": 0.81, "site_moments_μB": {"V": -2.04, "Mn1": -3.73, "Mn2": 3.55, "Ga": -0.12}, "spin_polarisation_at_fermi_level_percent": 1, "list_of_orders": [{"order": "the ground state's order (spins opposed in all of the Mn2–V pairs at 2.64 Å, all of the Mn1–Mn2 pairs at 2.64 Å and none of the Mn2–Mn2 pairs at 3.01 Å)", "energy_meV_per_magnetic_atom": -51}, {"order": "spins opposed in all of the Mn2–V pairs at 2.64 Å, all of the Mn1–Mn2 pairs at 2.64 Å and all of the Mn2–Mn2 pairs at 3.01 Å", "energy_meV_per_magnetic_atom": -18.3}, {"order": "Mn opposed to V (spins opposed in all of the Mn2–V pairs at 2.64 Å, none of the Mn1–Mn2 pairs at 2.64 Å and none of the Mn2–Mn2 pairs at 3.01 Å)", "energy_meV_per_magnetic_atom": 0}]}, "ground_state": {"method": "r²SCAN", "program": "dft", "energy_above_hull_meV_per_atom": 52}, "notes_on_the_results": {"notes": ["By their coarse meshes of k-points, the list's energies can be several meV off.", "Spins are opposed in all of the Mn1–Mn2 pairs at 2.64 Å and in all of the Mn2–V pairs at 2.64 Å.", "This is the lowest state found from 38 collinear starts. The list's distances and energies, per V or Mn atom, are from rougher runs with fewer k-points, on one structure close to the final one. With the two compared states relaxed and with the full k-points, this state lies 31 meV per V or Mn atom below the state that parallel spins led to. Some spins of a parallel start turned over by themselves, so there is no relaxed parallel state to compare with. The list leaves out further states, from +123 up."]}}